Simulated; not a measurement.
{"formula": "ZnCoCr4O8", "space_group": "F-43m", "property": "surface energy and band edges", "of": {"face": "(1 0 0)", "terminations": ["half a plane of Co, with Cr2O2 at 1.00 Å beneath it as cut", "half a plane of Co, with Cr2O2 at 0.99 Å beneath it as cut"]}, "method": {"name": "r²SCAN+U (U = 2.3 eV on Co and 1 eV on Cr) on a slab, with HSE06 for the band edges that are marked so", "program": "dft", "known_error": "Magnets with a gap are untested, and on ten faces of other crystals ionisation energies were on average 0.8 eV too low in r²SCAN and 0.4 eV off in HSE06, and up to 1.7 and 1.1 too low. No slab in those tests had a U."}, "notes": ["The slab was started in the crystal's magnetic order, and no other was tried at the face.", "The band edges are the crystal's own, and leave out the face's states in the gap, which either side may hold.", "The moments are sizes, for each element's outermost atoms, however deep those lie. Each is within a sphere whose radius is about 0.4 of its atom's shortest bond, so a change in that bond at the face changes the value by that alone.", "The cut leaves half of one plane on each side, and a face that ends in a whole plane can have very different values.", "The cut breaks 11.5 Cr–O (1.99 to 2.00 Å) and 5.7 Co–O (1.97 to 1.98 Å) bonds per nm², for the two new faces together.", "The slab's two sides differ, so its energy and stress are their means, and any pair of numbers is in the order of the terminations.", "The slab is bare and stoichiometric. A learned potential (PET-OMat) chose its cut and starting positions, from which r²SCAN+U relaxed it, with its middle held. A reconstruction may have been missed.", "The remaining notes are on the crystal's structure and ground state.", "In our tests on oxides, the gap in r²SCAN with a U missed measured ones by 0.5 eV on average, and was about as often too wide as too narrow.", "r²SCAN+U can choose the wrong magnetic order, or give one to a crystal that really has none."], "caution": "Some of these results are doubtful; see the notes after them.", "values": {"mean_surface_energy_J_per_m2": 1.7, "ionisation_energy_eV": [5.14, 5.29], "electron_affinity_eV": [2.23, 2.38], "ionisation_energy_hse06_eV": [5.88, 6.05], "electron_affinity_hse06_eV": [1.62, 1.79], "filled_surface_states_above_valence_top_eV": 0.55, "empty_surface_states_below_conduction_bottom_eV": 0.51, "mean_tensile_surface_stress_averaged_over_directions_N_per_m": 1.5, "outer_atoms_move_out_from_slab_middle_A": [{"Co": -1.14}, {"Co": -0.74}], "moment_within_spheres_of_topmost_atoms_μB": [{"Co": 2.58, "Cr": 2.37}, {"Co": 2.48, "Cr": 2.38}], "their_moment_within_spheres_in_the_crystal_μB": [{"Co": 2.49, "Cr": 2.42}, {"Co": 2.49, "Cr": 2.44}]}, "structure": {"cell": {"a": 8.339}, "sites": [["Zn", "4a", 0, 0, 0], ["Co", "4c", 0.25, 0.25, 0.25], ["Cr", "16e", 0.625, 0.625, 0.625], ["O", "16e", 0.3867, 0.3867, 0.3867], ["O", "16e", 0.8639, 0.8639, 0.8639]], "relaxed_in": "r²SCAN+U (U = 2.3 eV on Co and 1 eV on Cr)", "starting_structure": "a calculated one from the Materials Project", "slab": {"atoms": 140, "thickness_A": 20.8, "surface_cell": {"a": 5.92, "b": 11.79, "gamma": 90.0}}}, "ground_state": {"method": "r²SCAN+U", "program": "dft", "energy_above_hull_meV_per_atom": 1, "magnetic_order": "antiferromagnetic", "kind_of_order_is_decided_in_this_method": false}, "notes_on_the_results": {"notes": ["Those differ slightly, which adds to the error of any difference between the runs, and can by itself fail a check.", "Relaxing forms new Co–O bonds of 2.05 Å in place of severed ones.", "It moves Co atoms by up to 1.9 Å, so the values are of a face that has rearranged, and may no longer end as it was cut.", "In HSE06 the crystal and the slab may have their open shells in different states, so its band edges are less sure.", "In the slab's middle, the orbitals that have a U started from the crystal's own filling. Near its faces they went on from a thinner slab's, which had started from that too. The free atoms were slightly shaken. Some or all of the outer Co ions ended in another filling than the crystal's. The outer ions' other fillings weren't searched, and one may lie lower.", "Another cut of this face gives 1.77 J/m², as the mean of its two sides.", "The remaining notes are on the crystal's structure and ground state.", "The magnetic order is undecided, since the lowest states are too close to rank with confidence.", "The gap depends on the order: in r²SCAN+U and on the same k-points, another state, with a net moment of 3.0 μB per formula unit, has a gap that is 0.35 eV narrower.", "In its magnetic order, a distortion strains the crystal by up to 0.5% and shifts atoms by up to 0.02 Å, which is averaged out in the structure that is given."]}, "run_times": {"this_property": ["The learned potential PET-OMat, first guess at the structure, which DFT may not use (28 atoms): 9 s on 4 vCPUs (AMD EPYC).", "The learned potential PET-OMat, screening and relaxations of candidate slabs, 8 runs: from 11 s (at most 96 atoms) to 3.6 min (at most 200 atoms, 3 faces) on 16 vCPUs, summing to 13 min.", "r²SCAN+U single point, 31 runs (spin-polarised): from 12 s (28 atoms, 48 k-points) to 13 min (168 atoms, 9 k-points, cell with vacuum) on 16 vCPUs, summing to 2.0 h.", "r²SCAN+U single point, 10 runs (spin-polarised, cell with vacuum): from 22 min (112 atoms, 60 k-points) to 3.2 h (252 atoms, 24 k-points) on 32 vCPUs, summing to 9.1 h.", "r²SCAN+U relaxation in a fixed cell, 9 runs (spin-polarised): from 49 s (28 atoms, 48 k-points, 5 steps) to 25 min (84 atoms, 6 k-points, cell with vacuum, 22 steps) on 16 vCPUs, summing to 88 min.", "r²SCAN+U relaxation in a fixed cell, 2 runs (168 atoms, 9 k-points, spin-polarised, cell with vacuum, 7 steps): 13 to 22 min each on 32 vCPUs.", "r²SCAN+U single point with band energies, 4 runs (spin-polarised, cell with vacuum): from 8.1 min (140 atoms, 8 k-points, bands at 22 k-points) to 25 min (168 atoms, 9 k-points, bands at 14 k-points) on 16 vCPUs, summing to 63 min.", "r²SCAN+U single point with band energies (28 atoms, 24 k-points, bands at 1 k-point, spin-polarised): 54 s on 4 vCPUs (Intel Xeon).", "HSE06 single point with band energies (28 atoms, 24 k-points, bands at 2 k-points, spin-polarised): 60 s on 16 vCPUs (AMD EPYC).", "HSE06 single point, 4 runs (spin-polarised, cell with vacuum): from 2.6 h (84 atoms, 6 k-points) to 14 h (112 atoms, 4 k-points) on 32 vCPUs, summing to 29 h.", "HSE06 single point, with its SCF unconverged, 3 runs (spin-polarised, cell with vacuum): from 14 min (84 atoms, 6 k-points) to 48 min (112 atoms, 4 k-points) on 32 vCPUs, summing to 1.7 h.", "r²SCAN+U single point, with its SCF unconverged (84 atoms, 16 k-points, spin-polarised, cell with vacuum): 2.5 h on 16 vCPUs (AMD EPYC).", "r²SCAN+U single point, with its SCF unconverged (84 atoms, 100 k-points, spin-polarised, cell with vacuum): 15 h on 32 vCPUs (Intel Xeon).", "r²SCAN+U single point, out of memory (84 atoms, 16 k-points, spin-polarised, cell with vacuum): 10 s on 16 vCPUs (Intel Xeon).", "r²SCAN+U single point, out of memory (84 atoms, 100 k-points, spin-polarised, cell with vacuum): 19 s on 32 vCPUs (Intel Xeon).", "r²SCAN+U single point (84 atoms, 16 k-points, spin-polarised, cell with vacuum): 87 min on 16 vCPUs (Intel Xeon).", "r²SCAN+U single point (84 atoms, 100 k-points, spin-polarised, cell with vacuum): 3.6 h on 32 vCPUs (Intel Xeon).", "r²SCAN+U single point, unfinished (252 atoms, 24 k-points, spin-polarised, cell with vacuum): 2.6 h on 32 vCPUs (AMD EPYC).", "Together these used 2116 vCPU-hours.", "These runs were for 12 cuts of its faces together."]}}